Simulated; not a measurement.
{"formula": "Sr2NI", "space_group": "R-3m", "property": "relaxed structure and formation energy", "method": {"name": "r²SCAN+rVV10", "program": "dft", "known_error": "On compounds with a large volume per atom in our tests, it missed measured formation enthalpies by 0.06 eV per atom and volumes by 1.7% on average. Its competing phases and elements may have used one too. Put on one zero, their energies agreed within 0.13 meV per atom in nine of ten, but about one magnetic run in fifty ended in another state."}, "notes": ["A learned potential took the relaxation's first steps, and DFT finished it. No distortion of lower symmetry was looked for, except any that an order of spins or orbitals brings, so the crystal may be unstable against one.", "The values with spin–orbit coupling rest on a further run, with no atom moved. All the others leave it out.", "The hull is built from a list of measured and predicted phases of these elements, in the same method. Most of those were relaxed by a learned potential and then loosely by DFT, which in a few left the potential's cell as it was.", "The formation energy is relative to fcc Sr (ferromagnetic in r²SCAN+rVV10, unlike the real metal; the moments lower that metal by about 8 meV per Sr atom), N₂ molecules and solid I₂.", "The gap in r²SCAN+rVV10 is typically 20 to 30% too narrow, by our tests."], "structure": {"cell": {"a": 3.994, "c": 23.087}, "sites": [["Sr", "6c", 0, 0, 0.2765], ["N", "3a", 0, 0, 0], ["I", "3b", 0, 0, 0.5]], "relaxed_in": "r²SCAN+rVV10", "before_relaxation": {"source": "a measured one from the Crystallography Open Database", "space_group": "R-3m", "cell": {"a": 4.005, "c": 23.055}, "sites": [["Sr", "6c", 0, 0, 0.276], ["N", "3a", 0, 0, 0], ["I", "3b", 0, 0, 0.5]]}}, "values": {"formation_energy_eV_per_atom": -1.35, "energy_above_hull_meV_per_atom": 0, "cohesive_energy_eV_per_atom": 3.88, "band_gap_eV": 2.2, "gap_is_direct": true, "least_direct_gap_eV": 2.2, "density_g_per_cm3": 4.94, "volume_Å3_per_atom": 26.58, "magnetic_order": "none", "formation_energy_with_spin_orbit_eV_per_atom": -1.343, "band_gap_with_spin_orbit_eV": 2.19, "least_direct_gap_with_spin_orbit_eV": 2.19, "dimensions_of_bonding": 3, "is_polar": false, "nearest_neighbours_Å": {"Sr–N": 2.65, "Sr–I": 3.43}, "neighbours": {"Sr": "3 N at 2.65 Å and 3 I at 3.43 Å [SrN₃I₃ octahedron, angles 71 to 98°]", "N": "6 Sr at 2.65 Å", "I": "6 Sr at 3.43 Å"}, "shortest_distances_of_other_pairs_Å": {"Sr–Sr": 3.49}, "lowest_mixture_of_other_formulas": [{"formula": "Sr4N2I", "space_group": "R-3m", "share_of_atoms": 0.525, "formation_energy_eV_per_atom": -1.071, "structure_is_from": "Alexandria"}, {"formula": "Sr3NI3", "space_group": "C2/m", "share_of_atoms": 0.35, "formation_energy_eV_per_atom": -1.603, "structure_is_from": "OQMD"}, {"formula": "Sr2N2I", "space_group": "C2/c", "share_of_atoms": 0.125, "formation_energy_eV_per_atom": -1.166, "structure_is_from": "Alexandria"}], "energy_above_that_mixture_meV_per_atom": -81}, "measured": ["Measured at 150 K: a = 4.005 Å and c = 23.055 Å (Bailey et al., Acta Crystallographica E, 2007; COD 2215222). The relaxed volume is 0.4% smaller. In the measured cell, the relaxed fractional coordinates put every atom within 0.02 Å of its measured place.", "Measured: volume 26.83 Å³/atom (diffraction)."], "notes_on_the_results": {"notes": ["Through its 3 N and 3 I, Sr shares edges with 12 Sr, and corners with 6 Sr (Sr–N/I–Sr 180°).", "Another structure of this formula, one built by analogy with a form of Ca₂NI, in space group P6_3/mmc, is level with the crystal, and has nearly the same volume.", "The relaxed crystal is itself among the listed phases, one from the Materials Project, and the Materials Project or the COD lists a sample in its space group.", "No moments survive from a start with parallel spins.", "The band gap is direct, at the zone-boundary point k = (0, 0.5, 1). Here k is in the reciprocal axes of the conventional cell."]}, "run_times": {"relaxation_and_ground_state": ["r²SCAN+rVV10 single point, 3 runs (4 atoms): from 4 s (100 k-points, spin-polarised) to 5 s (432 k-points) on 4 vCPUs (AMD EPYC), summing to 13 s.", "r²SCAN+rVV10 relaxation (4 atoms, 100 k-points, 5 steps): 5 s on 4 vCPUs (AMD EPYC).", "r²SCAN+rVV10 single point with band energies, 3 runs (4 atoms, 100 k-points): from 4 s (bands at 39 k-points) to 8 s (bands at 80 k-points) on 4 vCPUs (AMD EPYC), summing to 19 s.", "r²SCAN+rVV10+SOC single point with band energies (4 atoms, 64 k-points, bands at 9 k-points): 5 s on 4 vCPUs (AMD EPYC).", "Together these used 2.8 vCPU-minutes."]}}